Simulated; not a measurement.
{"formula": "V5Ru6Ge", "space_group": "P2/m", "property": "magnetic moments under pressure", "method": {"name": "r²SCAN, from cells of slightly less and more volume with the shape and atoms relaxed, at 0 K", "program": "dft", "known_error": "In our tests of r²SCAN on three strongly magnetic metals, the net moment's fall with pressure was within 12% of the measured one in two of them, but three times too small in YFe₂, and in 29 crystals whose d ln m/d ln V was 1 or more, another meta-GGA found no magnetic order in half, and typically differed by a factor of two in the rest."}, "notes": ["The remaining notes are on the crystal's structure and ground state.", "r²SCAN can give a metal moments that are too large, or that the real one lacks, and can choose the wrong order."], "structure": {"cell": {"a": 4.261, "b": 5.876, "c": 6.68, "beta": 105.69}, "sites": [["V", "1a", 0, 0, 0], ["V", "2m", 0.3554, 0, 0.6525], ["V", "2n", 0.357, 0.5, 0.6537], ["Ru", "2j", 0.5, 0.2474, 0], ["Ru", "4o", 0.1339, 0.2489, 0.3214], ["Ge", "1b", 0, 0.5, 0]], "relaxed_in": "r²SCAN", "starting_structure": "a calculated one from the Alexandria database"}, "values": {"log_moment_slope_with_log_volume": 2.56, "hydrostatic_bulk_modulus_GPa": 259}, "ground_state": {"method": "r²SCAN", "program": "dft", "energy_above_hull_meV_per_atom": 2, "magnetic_order": "antiferromagnetic"}, "notes_on_the_results": {"notes": ["With 2% less and more volume (steps of 0.02 in ln V), and the shape and atoms relaxed, in the same magnetic order, the pressure changes by +5.41 and −4.94 GPa, which is a bulk modulus of 259 GPa. Each 1% of volume changes a by 0.35%, b by 0.32% and c by 0.33%, and the angles too.", "The integral of the spin density's size, which is 0.35 μB per atom, changes by −5.01% when squeezed and by +5.25% when stretched, so d ln m/d ln V is 2.56."]}, "run_times": {"this_property": ["r²SCAN relaxation in a fixed cell, 9 runs (24 atoms, 280 k-points, spin-polarised): from 96 s (2 steps) to 4.8 min (4 steps) on 16 vCPUs, summing to 27 min."]}}